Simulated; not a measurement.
{"formula": "K2Au(HF2)F4", "space_group": "P-1", "property": "refractive index and optical absorption", "method": {"name": "r²SCAN by independent particles, moved to HSE06's gap, without excitons, local fields, phonons or spin–orbit coupling", "program": "dft", "known_error": "In our tests on 54 crystals with direct gaps over 1.2 eV, it missed the refractive index measured below the gap by 3% on average, while Abbe numbers were about a quarter too high, and absorption near the edge was often only half the measured."}, "notes": ["If p, d or f levels of Au form a band edge, spin–orbit coupling mixes them, which can brighten a weak or forbidden transition, though not one that parity forbids, and can shrink the spread between polarisations.", "If this gap lies between the filled and the empty d levels of Au, excitations within that shell can absorb light far below it.", "The onsets share the error of HSE06's gap. In our one test on a compound with trivalent Cu, Ag or Au, the mixed-valent AgO, HSE06's gap was a few tenths of an eV narrower than the measured one, though it often overstates other metals' gaps between d levels.", "Coordinates of k are in the reciprocal axes of the conventional cell.", "The remaining notes are on the crystal's structure and ground state.", "In our tests on compounds of Rh, Ir, Pd, Pt or Au with oxygen or a halogen, the gap in r²SCAN was typically 30 to 50% narrower than HSE06's, which may itself be too wide.", "With spin–orbit coupling a gap in r²SCAN is usually too narrow, so it needn't be nearer the real one than the gap without."], "caution": "Some of these results are doubtful; see the notes after them.", "values": {"refractive_index_at_long_wavelengths": 1.47, "electronic_permittivity": 2.17, "refractive_index_at_589_nm": 1.49, "refractive_index_at_589_nm_by_polarisation": {"at 42° from b": 1.4, "at 47° from c": 1.52, "at 54° from a": 1.53}, "birefringence_at_long_wavelengths": 0.12, "birefringence_at_589_nm": 0.132, "abbe_number": 51, "onset_of_direct_absorption_at_1_per_μm_eV": 4.91, "onset_above_band_gap_eV": 0.18, "onset_of_direct_absorption_at_10_per_μm_eV": 5.91, "direct_absorption_at_589_nm_per_μm": 0, "efficiency_of_an_ideal_solar_cell_0.5_μm_thick_by_direct_absorption_percent": 0.0}, "structure": {"cell": {"a": 4.952, "b": 6.135, "c": 6.497, "alpha": 103.46, "beta": 104.77, "gamma": 109.96}, "sites": [["K", "2i", 0.444, 0.2865, 0.6786], ["Au", "1a", 0, 0, 0], ["H", "1g", 0, 0.5, 0.5], ["F", "2i", 0.1097, 0.41, 0.3943], ["F", "2i", 0.134, 0.9088, 0.262], ["F", "2i", 0.4152, 0.2405, 0.0731]], "relaxed_in": "r²SCAN", "starting_structure": "a calculated one from the Alexandria database"}, "ground_state": {"method": "r²SCAN", "program": "dft", "energy_above_hull_meV_per_atom": 39, "magnetic_order": "none"}, "notes_on_the_results": {"notes": ["Every transition is moved up by 1.59 eV, which makes the least direct gap 4.77 eV, as in HSE06. The band gap in HSE06 is 4.72 eV, and without phonons nothing is absorbed between the two.", "The transition across r²SCAN's least direct gap, at the zone-boundary point k = (0.5, 0, −0.5), is forbidden or nearly so: its Kane energy 2|p|²/m is under 0.01 eV. The first transition at that point whose mean Kane energy is 1 eV or more lies 3.04 eV higher.", "Some polarisation reaches 1 per μm at 4.80 eV, and each has done so by 6.00 eV. But they don't all reach it at once until 7.98 eV.", "Up to 12 eV, the mean ε₂, smoothed by 0.1 eV, has peaks of 0.28 at 5.9 eV, 1.4 at 6.9 eV and 7.4 at 7.9 eV.", "Spin–orbit coupling, which is left out, narrows the least direct gap by 0.09 eV, and may move the onsets by as much.", "In hindsight, the test on AgO probably shows no error of HSE06's."]}, "run_times": {"this_property": ["HSE06 single point with band energies (10 atoms, 36 k-points, bands at 8 k-points): 20 s on 16 vCPUs (Intel Xeon).", "r²SCAN single point with independent-particle optics (10 atoms, 112 k-points, 75 bands, k·p interpolation between the k-points): 55 s on 4 vCPUs (Intel Xeon).", "r²SCAN single point with independent-particle optics (10 atoms, 112 k-points, 1 k-point for the optics, 18 empty bands): 22 s on 4 vCPUs (Intel Xeon).", "Together these used 10 vCPU-minutes."]}}